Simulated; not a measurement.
{"formula": "YbGaAl", "space_group": "P6_3/mmc", "property": "orbital make-up of the electronic states", "method": {"name": "r²SCAN, with Löwdin's projections of the states", "program": "our DFT code", "known_error": "In our tests on 61 crystals, our DFT code and VASP agreed within 0.05 eV on a centre and 1 point on a share nine times in ten, but another choice of orbitals often changes a share by 10 to 60% of itself, and typically moves a centre by 0.1 eV, or by 0.3 for an early metal's d and 0.7 for a metal's p."}, "notes": ["Our DFT code projects the states on free atoms' orbitals, made orthogonal by Löwdin's method, and our own script averages over energy, so counts and shares are approximate.", "A shell's centre is the mean energy of the middle 80% of its filled states, over all its element's atoms, and its marks are the means around their 10% and 90% points. Its count includes its share of the bonds, so a formally empty shell has one too.", "Energies are from the Fermi level, and states are counted down to −12 eV, or −17 for Yb 5d, Ga 4s, Ga 4p and Al 3p. A shell may have gaps between its marks, so its centre is a mean and needn't be a level. Weight in a distant band can pull a mark far out, and the centre too.", "Densities of states are of both spins, and are converged to about 5%, except beside narrow peaks and in dips. Those at the Fermi level are averaged over about 0.1 eV, so beside a steep edge they take in its tail.", "The rest of the states lies in shells that aren't named, such as most elements' outer s, or in no orbital, as between the atoms. Most metals' empty p shells aren't projected on, so their neighbours' counts and shares take in part of that weight.", "The d shell of Yb is wide enough to take in part of the neighbours' states, so its weight in the filled states and at the Fermi level can be too high.", "These states are calculated without spin–orbit coupling, which would split Yb 4f.", "The remaining notes are on the crystal's structure and ground state.", "A real form can lie above another if it is made at high pressure or temperature. DFT can also misrank two forms, as r²SCAN puts rutile above anatase, and hcp Co above bcc.", "r²SCAN binds trivalent Yb too weakly, by about 0.6 eV for each Yb atom beyond its usual error, and divalent YbCl₂ by 0.4, in our tests against measurement. It also puts Yb's filled 4f levels too high, which narrows the gap of a compound of divalent Yb or closes it."], "caution": "The crystal's structure or ground state is in some doubt; see the notes after the results.", "values": {"filled_shells": {"Yb 5d": {"electrons_per_atom": 2.0, "centre_eV": -3.15, "lower_mark_eV": -7.6, "upper_mark_eV": -0.4}, "Yb 4f": {"electrons_per_atom": 13.7, "centre_eV": -0.35, "lower_mark_eV": -0.4, "upper_mark_eV": -0.3}, "Ga 4s": {"electrons_per_atom": 0.9, "centre_eV": -6.97, "lower_mark_eV": -8.8, "upper_mark_eV": -3.3}, "Ga 4p": {"electrons_per_atom": 2.2, "centre_eV": -2.71, "lower_mark_eV": -6.0, "upper_mark_eV": -0.7}, "Al 3p": {"electrons_per_atom": 1.9, "centre_eV": -3.0, "lower_mark_eV": -7.5, "upper_mark_eV": -0.7}}, "states_at_the_fermi_level_per_eV_per_atom": 0.66, "mean_states_per_eV_per_atom_in_ranges_from_the_fermi_level": {"−1.5 to 0 eV": 3.41, "−0.3 to 0 eV": 4.5, "0 to 0.3 eV": 0.51, "0 to 1.5 eV": 0.39}, "shares_at_the_fermi_level_percent": {"Yb 4f": 47, "Yb 5d": 27, "Ga 4p": 12, "Al 3p": 10, "Ga 4s": 1, "the rest": 3}, "states_at_the_fermi_level_per_eV_per_atom_of_its_element": {"Yb 5d": 0.54, "Yb 4f": 0.93, "Ga 4s": 0.012, "Ga 4p": 0.24, "Al 3p": 0.2}}, "structure": {"cell": {"a": 4.439, "c": 7.16}, "sites": [["Yb", "2a", 0, 0, 0], ["Ga", "2c", "1/3", "2/3", 0.25], ["Al", "2d", "1/3", "2/3", 0.75]], "relaxed_in": "r²SCAN", "starting_structure": "a calculated one from the Materials Project"}, "ground_state": {"method": "r²SCAN", "program": "our DFT code", "energy_above_hull_meV_per_atom": 39, "magnetic_order": "none"}, "notes_on_the_results": {"notes": ["Within 1.5 eV of the Fermi level the density of states, per eV and atom and averaged over about 0.1 eV, is highest (20.02) at −0.35 eV. It stays above half of that from −0.47 to −0.23 eV. Within 1.5 eV of the Fermi level it is lowest (0.27) at +1.35 eV.", "The remaining notes are on the crystal's structure and ground state.", "Another structure of this formula, one built by analogy with a form of TmGaAl, in space group C2/m, lies 7 meV per atom below the crystal."]}, "run_times": {"this_property": ["Our DFT code, r²SCAN single point with density of states (6 atoms, 405 k-points, 2,601-point k-mesh for the density of states): 29 s on 4 vCPUs (AMD EPYC)."]}}